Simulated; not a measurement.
{"formula": "LaCeS2F2", "space_group": "P4mm", "property": "magnetic ground state among collinear orders", "method": {"name": "r²SCAN", "program": "dft", "known_error": "On compounds of Ce, Yb and the actinides in our tests, it told rightly whether a magnet has a net moment or is an antiferromagnet in 29 of 41, and gave moments to 30 of 43 that have no magnetic order."}, "notes": ["The moments are spins alone, and a site's is that within a sphere whose radius is about 0.4 of its atom's shortest bond.", "r²SCAN leaves the 4f electron of trivalent Ce at the Fermi level, which can make an insulator a metal. A partly filled 4f shell has several states in r²SCAN, and a calculation can end in one that is up to 0.1 eV per atom above the lowest.", "Beside the open 4f shell of trivalent Ce, Eu or Yb, the gap in r²SCAN usually opens at the 4f levels, and was 4 to 8 times too narrow in our tests on five oxides.", "The moment on Ce is the spin alone, without the orbital moment, which opposes the spin and is usually larger."], "caution": "Some of these results are doubtful; see the notes after them.", "values": {"magnetic_order": "ferromagnetic", "kind_of_order_is_decided_in_this_method": false, "net_moment_μB_per_formula_unit": 1.0, "magnetisation_T": 0.1, "site_moments_μB": {"Ce": 0.96}, "list_of_orders_from_another_structure_or_filling": [{"order": "spins opposed in none of the Ce–Ce pairs at 4.02 Å, none at 5.69 Å and all at 6.97 Å", "energy_meV_per_magnetic_atom": 0.0}, {"order": "parallel spins", "energy_meV_per_magnetic_atom": 0}, {"order": "spins opposed in all of the Ce–Ce pairs at 4.02 Å, none at 5.69 Å and none at 6.97 Å", "energy_meV_per_magnetic_atom": 0.8}, {"order": "spins opposed in all of the Ce–Ce pairs at 4.02 Å, none at 5.69 Å and all at 6.97 Å", "energy_meV_per_magnetic_atom": 0.9}, {"order": "spins opposed in half of the Ce–Ce pairs at 4.02 Å, all at 5.69 Å and none at 6.97 Å", "energy_meV_per_magnetic_atom": 1.4}]}, "structure": {"cell": {"a": 4.025, "c": 6.966}, "sites": [["La", "1a", 0, 0, 0], ["Ce", "1b", 0.5, 0.5, 0.4602], ["S", "1a", 0, 0, 0.5758], ["S", "1b", 0.5, 0.5, 0.8775], ["F", "2c", 0.5, 0, 0.2296]], "relaxed_in": "r²SCAN", "starting_structure": "a calculated one from the Open Quantum Materials Database"}, "ground_state": {"method": "r²SCAN", "program": "dft", "energy_above_hull_meV_per_atom": 1}, "notes_on_the_results": {"notes": ["By their coarse meshes of k-points, the list's energies can be several meV off.", "The runs in the list of orders had another structure, spin state or filling of the orbitals than the ground state, so their energies don't measure the coupling of its spins.", "The magnetic order is undecided, since the lowest states are too close to rank with confidence. One of them has opposed spins and no net moment, and the values are for another. The pairs that S bridges at over 140° are Ce–S–Ce at 5.69 Å (148°).", "This is the lowest state found from 16 collinear starts. The list's distances and energies, per Ce, are from rougher runs with fewer k-points, on one structure close to the final one. With the two compared states relaxed and with the full k-points, the best other state lies within 0.1 meV per Ce of it. The gap depends on the order: in r²SCAN and on the same k-points, another state, with opposed spins and no net moment, has a gap that is 0.05 eV wider. In the rougher runs, an opposed order at +0.8 meV per Ce has a gap in r²SCAN that is 0.15 eV wider than parallel spins'.", "Parallel spins gain 222 meV per Ce on leaving the crystal's symmetry, under which the electrons share a degenerate level's orbitals equally. That comes from filling some of those orbitals rather than others, together with the distortion, and mostly from the filling if the atoms hardly move.", "Spin–orbit coupling, which the search of orders leaves out, splits an f shell's levels by itself, so the real crystal may gain nothing by distorting."]}}